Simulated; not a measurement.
{"formula": "CuOsBr6", "space_group": "C2/m", "property": "electric field gradients and quadrupole couplings", "method": {"name": "r²SCAN+U+rVV10 (U = 3 eV on Cu)", "program": "dft", "known_error": "These runs use the DFT code's usual PAW data, as the ground state did."}, "notes": ["The gradients are for atoms at rest. Vzz is the tensor's principal value of largest size. A coupling is the size of eQVzz/h, for the isotope's tabulated quadrupole moment Q (Stone, IAEA, INDC(NDS)-0833, 2021). A site's number counts its element's sites in the structure's order.", "Spin–orbit coupling is left out, which can move the gradients at and beside Os. In our tests it moved some heavy elements' by next to nothing, and Bi's in Bi₂Se₃ by over half.", "We haven't compared a gradient at Os with measurement, so the known error doesn't cover it.", "The gradients are those of the magnetic state, whose order, uneven filling of the orbitals or slight distortion can give a site a gradient or an asymmetry that the structure's symmetry forbids. Where it makes a site's atoms differ, the largest is given. An NQR line leaves out the hyperfine field of that order, which would split it.", "The gradient at Os depends on how its open d shell is filled, which spin–orbit coupling, left out here, can change. In our tests on four salts of Fe with nearly degenerate d orbitals, the splittings were mostly 1.6 to 3 times too large.", "The remaining notes are on the crystal's structure and ground state.", "The magnetic orders were compared without spin–orbit coupling, which is strong on Os, and can change which is lowest.", "r²SCAN+U+rVV10 can choose the wrong magnetic order, or give one to a crystal that really has none."], "caution": "The crystal's structure or ground state is in some doubt; see the notes after the results.", "values": {"sites": {"Cu": {"Vzz_1e21_V_per_m2": -8.4, "asymmetry": 0.13, "isotope": "63Cu", "quadrupole_coupling_size_MHz": 44.7, "highest_NQR_line_MHz": 22.4}, "Os": {"Vzz_1e21_V_per_m2": 17.2, "asymmetry": 0.15, "Vzz_axis": "towards a neighbouring Br", "isotope": "189Os", "quadrupole_coupling_size_MHz": 357, "highest_NQR_line_MHz": 179}, "Br1": {"Vzz_1e21_V_per_m2": 34.8, "asymmetry": 0.03, "isotope": "79Br", "quadrupole_coupling_size_MHz": 260, "highest_NQR_line_MHz": 130}, "Br2": {"Vzz_1e21_V_per_m2": -34.9, "asymmetry": 0.55, "isotope": "79Br", "quadrupole_coupling_size_MHz": 260, "highest_NQR_line_MHz": 136}}}, "structure": {"cell": {"a": 6.59, "b": 10.792, "c": 7.227, "beta": 123}, "sites": [["Cu", "2a", 0, 0, 0], ["Os", "2c", 0, 0, 0.5], ["Br", "4i", 0.4386, 0, 0.7189], ["Br", "8j", 0.0028, 0.1557, 0.2432]], "relaxed_in": "r²SCAN+U+rVV10 (U = 3 eV on Cu)", "starting_structure": "a calculated one from the Alexandria database"}, "ground_state": {"method": "r²SCAN+U+rVV10", "program": "dft", "energy_above_hull_meV_per_atom": 19, "magnetic_order": "antiferromagnetic"}, "notes_on_the_results": {"notes": ["By Löwdin's projections in the DFT code, Os's d orbitals hold 6.58 electrons, and dxy + dx²−y² − (dxz + dyz)/2 − dz² is +0.52, with z along the axis of Vzz. These counts move charge from anions to cations, so they compare only between sites with like neighbours, and to about 0.03 electron. A positive imbalance makes Vzz more positive, but uneven p orbitals, which aren't counted, often outweigh it.", "The remaining notes are on the crystal's structure and ground state.", "The crystal's relaxation moved far from the starting structure.", "The electrons with a U may settle in several states, and this is the lowest that a search found in this cell.", "The crystal has moments on Os, which has no U, and in our tests on such compounds the gap in r²SCAN+U+rVV10 was typically a third of HSE06's."]}, "run_times": {"this_property": ["r²SCAN+U+rVV10 single point with electric field gradients (32 atoms, 48 k-points, spin-polarised): 37 s on 16 vCPUs (Intel Xeon).", "r²SCAN+U+rVV10 single point (32 atoms, 48 k-points, spin-polarised): 69 s on 16 vCPUs (Intel Xeon).", "Together these used 28 vCPU-minutes."]}}